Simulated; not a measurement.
{"material": "amorphous SiO₂/largely crystalline HfO₂ with an oxide layer of 75% In and 25% Ge", "family": "dipole layers between amorphous silica and largely crystalline hafnia", "design": {"dopant": "Ge", "codopant": "In", "share": 75}, "added_cations_1e14_per_cm2": {"Ge": 1.81, "In": 5.44}, "method": "Learned potentials made this structure. NEP89 quenched the two films, and PET-MAD relaxed them, and then, with every mass set to 25 u, melted the middle of the stack at 5000 K, held it at 3200 K for 4.5 ps, cooled it to 1400 K in 9 ps and then to 100 K, and relaxed it. r²SCAN at 500 eV (PAW, Γ point, dipole correction) then relaxed it for up to 12 steps, towards 0.12 eV/Å. Atoms tagged 0 stayed where the potentials put them, and those tagged 2 moved as one body. The undoped stacks' and crystalline oxides' values were calculated beforehand in the DFT code, with the same PAW files. A threshold shift is the vacuum step of a blank, which is the same stack with a layer of HfO₂, less this stack's.", "check_against_measurements": "This method missed its check: for six elements, differences between mean shifts were 0.32 V off, where 0.25 was allowed and predicting no change gives 0.44. That supports a large change's direction, and not its size. The other quantities are unchecked. No measured shift was compared for Ge. No measured shift was compared for In.", "limits": "There is no silicon channel, gate metal or fixed charge, and the layer was put at the interface by hand. The potentials have no explicit long-range electrostatics. PET-MAD's energies favour large dipoles more than r²SCAN's do, so it probably exaggerates differences between layers. The slab's free faces can set its gap. The melt's height is fixed by an assumed volume for each oxide, which the added thickness mostly repeats.", "note": "This is one small glass. Its step scatters from glass to glass by 0.6 to 1.2 V, depending on the layer, so only the mean of many is a prediction. A state's shares are as the DFT code divides it among the atoms, and another division would give other shares.", "zero_of_the_shifts": "The blank only adds HfO₂ to HfO₂, which should shift nothing, yet its vacuum step lies 0.26 ± 0.05 V from that of the stack with no layer, for an unknown cause. So the zero of these shifts is unsure by about that much, and those from the blank were mostly more negative than the measured ones. This layer's mean shift is negative from the blank and positive from the stack with no layer, so the calculation doesn't show which way it moves a threshold.", "threshold_shift_of_all_cells_V": {"mean": -0.143, "standard_error": 0.076, "cells": 127, "mean_from_the_stack_with_no_layer": 0.118}, "r2SCAN": {"vacuum_step_hafnia_less_silica_eV": -0.273, "slab_gap_eV": 2.412, "highest_filled_state_shares": {"O": 0.96, "Si": 0.0, "Hf": 0.04, "In": 0.0, "Ge": 0.0}, "lowest_empty_state_shares": {"O": 0.57, "Si": 0.03, "Hf": 0.04, "In": 0.34, "Ge": 0.03}, "threshold_shift_V": -1.407, "largest_force_left_eV_per_angstrom": 0.207, "dopants": {"Ge": {"effective_coordination_number": 3.95, "oxygen_bond_angstrom": 1.757, "share_of_its_oxygens_on_Si": 0.25, "share_of_its_oxygens_on_Hf": 0.5}, "In": {"effective_coordination_number": 4.48, "oxygen_bond_angstrom": 2.113, "share_of_its_oxygens_on_Si": 0.32, "share_of_its_oxygens_on_Hf": 0.64}}, "Si_O_Si_bridges": 43, "oxygens_on_one_Si": 10, "O_O_bonds": 0}, "structure_from_the_learned_potentials": {"cell_angstrom": [10.5, 10.5, 29.0], "elements": "O O Si O O Si O Si Si O O O Si O O O O O O O O O O Si O O O O O Si Si O Si Si O O O O Si O O O O Si Si O Si Si Si O O Si Si O Si O O O Si O O O Si O Si O O Si O O O Si O O Hf O O O Hf O Hf O O O O O O Hf O O Hf O O O O O Hf O Hf O Hf O Hf O Hf Hf O Hf Hf Hf O Hf O O Hf O O Hf O Hf O Hf O O O O O O O O Hf Hf O Hf O O O O Hf O Hf O O O In O In O Ge O O In O O O In O In O In O O O O Ge", "tags": "101110010000011110111100011001100101111000100010100000101101001000011010121221211211122112111121122211222212222121212122112212211112111222211212111111111111111111111", "positions_angstrom": [[7.033, 6.19, 10.854], [4.267, 9.809, 8.721], [5.598, 3.122, 11.169], [9.382, 1.505, 11.424], [4.006, 2.976, 11.202], [1.011, 0.326, 6.674], [6.202, 9.382, 6.801], [7.203, 8.486, 13.081], [4.406, 6.244, 7.143], [1.91, 1.123, 5.572], [3.037, 5.492, 7.533], [6.726, 3.792, 5.113], [10.164, 8.204, 6.561], [1.143, 6.479, 9.927], [8.625, 8.249, 13.942], [5.878, 1.638, 14.405], [8.396, 3.931, 11.212], [7.624, 4.59, 7.531], [2.415, 9.38, 10.494], [7.999, 0.511, 15.63], [6.726, 1.931, 11.21], [2.85, 1.294, 9.757], [8.337, 10.475, 7.791], [10.288, 6.881, 9.103], [7.386, 8.302, 8.84], [2.127, 3.838, 9.343], [7.488, 8.62, 11.476], [5.408, 3.419, 7.395], [9.9, 5.67, 8.097], [1.796, 9.328, 11.98], [6.576, 0.241, 14.76], [10.489, 1.35, 7.379], [3.357, 1.663, 6.099], [2.573, 2.714, 10.423], [8.288, 2.269, 6.46], [1.395, 2.562, 11.514], [5.951, 4.298, 12.288], [0.508, 5.519, 12.443], [7.695, 7.594, 10.283], [9.252, 4.658, 5.609], [2.946, 2.609, 7.38], [0.332, 9.541, 5.948], [7.966, 5.446, 13.405], [2.288, 4.052, 7.709], [7.985, 3.82, 6.141], [8.599, 2.178, 9.095], [8.253, 2.373, 10.691], [4.647, 9.438, 7.18], [2.82, 10.3, 9.226], [0.233, 6.815, 5.926], [1.908, 10.267, 7.898], [6.268, 4.406, 8.384], [8.918, 1.454, 7.698], [4.84, 5.424, 5.777], [1.491, 6.425, 11.53], [10.433, 8.205, 8.175], [3.059, 6.195, 11.832], [6.123, 3.804, 9.812], [7.622, 9.087, 7.455], [9.239, 7.155, 10.263], [4.16, 0.255, 6.327], [5.475, 5.844, 8.351], [0.278, 1.606, 12.22], [4.175, 7.852, 6.933], [10.364, 5.351, 6.565], [8.543, 8.26, 6.402], [1.026, 4.237, 6.708], [7.414, 5.014, 11.925], [2.828, 7.109, 19.756], [4.233, 2.712, 5.183], [6.92, 10.041, 13.37], [5.255, 3.833, 5.798], [1.829, 5.441, 17.998], [6.662, 0.865, 23.826], [5.085, 2.563, 19.1], [6.665, 4.365, 23.836], [1.41, 0.863, 23.827], [7.286, 2.906, 19.012], [2.706, 9.606, 23.458], [6.805, 6.035, 18.913], [6.584, 9.631, 19.688], [9.432, 2.613, 22.067], [8.272, 8.458, 19.754], [9.618, 2.875, 17.618], [5.51, 0.822, 20.172], [9.103, 7.865, 23.879], [6.71, 6.112, 21.875], [3.26, 5.279, 16.5], [4.881, 4.314, 20.169], [6.707, 9.615, 21.869], [0.933, 6.104, 19.676], [10.149, 0.92, 20.227], [4.44, 3.98, 17.414], [5.27, 8.054, 20.268], [6.711, 2.621, 21.873], [0.432, 8.045, 20.193], [5.025, 2.847, 15.692], [1.458, 6.109, 21.875], [2.709, 2.609, 23.461], [6.662, 7.866, 23.828], [7.823, 1.92, 17.321], [0.745, 0.602, 16.262], [7.958, 9.612, 23.453], [4.178, 9.608, 22.067], [0.044, 0.863, 22.353], [7.959, 2.611, 23.457], [4.37, 6.704, 17.528], [7.959, 6.112, 23.46], [2.707, 6.107, 23.462], [0.044, 7.862, 22.354], [3.852, 7.859, 23.885], [2.603, 9.001, 20.034], [3.857, 4.357, 23.887], [6.473, 8.662, 17.907], [5.293, 7.859, 22.357], [9.447, 8.803, 17.382], [4.181, 6.109, 22.074], [8.066, 7.202, 17.981], [1.41, 7.859, 23.83], [0.047, 4.362, 22.357], [2.947, 9.342, 16.117], [9.798, 9.683, 19.208], [9.103, 0.859, 23.878], [9.43, 9.613, 22.062], [9.603, 5.304, 15.336], [3.851, 0.854, 23.88], [1.461, 2.619, 21.874], [3.284, 6.971, 14.983], [0.057, 4.36, 20.236], [1.65, 4.177, 15.777], [4.983, 6.187, 19.452], [5.298, 4.361, 22.361], [7.334, 6.535, 16.156], [2.555, 0.481, 17.413], [3.275, 1.787, 18.675], [4.183, 2.612, 22.074], [1.457, 9.61, 21.871], [9.106, 4.36, 23.881], [5.292, 0.859, 22.355], [4.388, 4.588, 14.804], [4.773, 8.592, 16.896], [1.414, 4.362, 23.835], [8.08, 0.352, 18.634], [9.431, 6.112, 22.071], [9.721, 9.698, 15.562], [0.649, 8.21, 14.871], [1.386, 2.264, 15.124], [0.002, 2.103, 13.708], [7.84, 5.146, 15.254], [2.872, 9.242, 13.224], [5.62, 9.719, 15.55], [10.022, 6.71, 13.735], [3.282, 1.749, 15.814], [0.978, 7.937, 12.074], [7.184, 3.63, 15.822], [4.458, 6.099, 13.313], [1.38, 9.912, 18.745], [9.229, 2.767, 19.827], [6.018, 7.433, 13.385], [0.047, 4.639, 17.081], [0.84, 0.08, 12.261], [3.895, 9.596, 18.437], [9.779, 6.156, 18.358], [5.792, 1.74, 17.266], [2.379, 8.467, 14.729]]}, "structure_after_r2SCAN": {"cell_angstrom": [10.5, 10.5, 29.0], "elements": "O O Si O O Si O Si Si O O O Si O O O O O O O O O O Si O O O O O Si Si O Si Si O O O O Si O O O O Si Si O Si Si Si O O Si Si O Si O O O Si O O O Si O Si O O Si O O O Si O O Hf O O O Hf O Hf O O O O O O Hf O O Hf O O O O O Hf O Hf O Hf O Hf O Hf Hf O Hf Hf Hf O Hf O O Hf O O Hf O Hf O Hf O O O O O O O O Hf Hf O Hf O O O O Hf O Hf O O O In O In O Ge O O In O O O In O In O In O O O O Ge", "tags": "101110010000011110111100011001100101111000100010100000101101001000011010121221211211122112111121122211222212222121212122112212211112111222211212111111111111111111111", "positions_angstrom": [[6.933, 6.348, 10.839], [4.267, 9.809, 8.721], [5.602, 3.187, 11.206], [9.355, 1.785, 11.542], [4.017, 2.975, 11.216], [1.011, 0.326, 6.674], [6.202, 9.382, 6.801], [7.234, 8.864, 12.965], [4.406, 6.244, 7.143], [1.91, 1.123, 5.572], [3.037, 5.492, 7.533], [6.726, 3.792, 5.113], [10.164, 8.204, 6.561], [1.132, 6.474, 9.922], [8.621, 8.51, 13.741], [5.956, 2.159, 14.169], [8.348, 4.11, 11.114], [7.624, 4.59, 7.531], [2.456, 9.265, 10.382], [8.06, 1.116, 15.438], [6.749, 2.021, 11.213], [2.79, 1.265, 9.825], [8.337, 10.475, 7.791], [10.288, 6.881, 9.103], [7.386, 8.302, 8.84], [2.132, 3.814, 9.346], [7.484, 8.844, 11.351], [5.408, 3.419, 7.395], [9.9, 5.67, 8.097], [1.772, 9.414, 11.821], [6.686, 0.772, 14.526], [10.489, 1.35, 7.379], [3.357, 1.663, 6.099], [2.585, 2.718, 10.459], [8.288, 2.269, 6.46], [1.436, 2.622, 11.605], [5.953, 4.399, 12.253], [0.548, 5.649, 12.512], [7.699, 7.687, 10.292], [9.252, 4.658, 5.609], [2.946, 2.609, 7.38], [0.332, 9.541, 5.948], [7.9, 5.751, 13.297], [2.288, 4.052, 7.709], [7.985, 3.82, 6.141], [8.599, 2.178, 9.095], [8.238, 2.518, 10.677], [4.647, 9.438, 7.18], [2.824, 10.298, 9.214], [0.233, 6.815, 5.926], [1.908, 10.267, 7.898], [6.268, 4.406, 8.384], [8.918, 1.454, 7.698], [4.84, 5.424, 5.777], [1.515, 6.468, 11.515], [10.433, 8.205, 8.175], [3.1, 6.312, 11.721], [6.077, 3.824, 9.803], [7.622, 9.087, 7.455], [9.229, 7.169, 10.268], [4.16, 0.255, 6.327], [5.475, 5.844, 8.351], [0.31, 1.586, 12.168], [4.175, 7.852, 6.933], [10.364, 5.351, 6.565], [8.543, 8.26, 6.402], [1.026, 4.237, 6.708], [7.366, 5.168, 11.883], [2.873, 7.87, 19.562], [4.233, 2.712, 5.183], [7.089, 10.461, 13.204], [5.255, 3.833, 5.798], [1.898, 6.123, 17.808], [6.708, 1.598, 23.61], [5.133, 3.277, 18.919], [6.711, 5.097, 23.619], [1.457, 1.596, 23.61], [7.281, 3.598, 18.798], [2.752, 10.338, 23.241], [6.874, 6.8, 18.766], [6.674, 10.378, 19.449], [9.478, 3.345, 21.85], [8.307, 9.175, 19.548], [9.602, 3.54, 17.444], [5.525, 1.521, 19.979], [9.15, 8.597, 23.662], [6.756, 6.844, 21.658], [3.326, 5.862, 16.364], [4.937, 5.042, 19.959], [6.753, 10.347, 21.652], [0.975, 6.857, 19.486], [10.214, 1.648, 20.007], [4.513, 4.551, 17.221], [5.214, 8.844, 20.046], [6.757, 3.354, 21.656], [0.318, 8.678, 20.017], [5.079, 3.367, 15.491], [1.505, 6.842, 21.658], [2.755, 3.341, 23.244], [6.709, 8.598, 23.611], [7.835, 2.559, 17.144], [0.8, 1.367, 16.379], [8.004, 10.344, 23.236], [4.225, 10.34, 21.85], [0.091, 1.595, 22.136], [8.005, 3.343, 23.24], [4.443, 7.325, 17.335], [8.005, 6.844, 23.243], [2.754, 6.839, 23.245], [0.09, 8.594, 22.137], [3.898, 8.591, 23.668], [2.985, 9.752, 19.884], [3.903, 5.09, 23.67], [6.545, 9.356, 17.682], [5.339, 8.592, 22.14], [9.562, 9.552, 17.228], [4.227, 6.842, 21.857], [8.15, 7.924, 17.791], [1.456, 8.591, 23.613], [0.094, 5.095, 22.14], [2.971, 9.931, 15.959], [9.938, 10.362, 19.076], [9.149, 1.592, 23.661], [9.476, 10.346, 21.844], [9.615, 5.76, 15.195], [3.897, 1.586, 23.663], [1.507, 3.351, 21.657], [3.195, 7.466, 14.827], [0.077, 5.094, 20.004], [1.68, 4.737, 15.638], [5.056, 6.91, 19.283], [5.344, 5.094, 22.144], [7.389, 7.093, 16.025], [2.643, 1.15, 17.316], [3.303, 2.489, 18.538], [4.23, 3.344, 21.856], [1.503, 10.342, 21.654], [9.153, 5.092, 23.664], [5.339, 1.592, 22.138], [4.43, 5.131, 14.665], [4.859, 9.216, 16.686], [1.46, 5.094, 23.618], [8.131, 1.053, 18.492], [9.477, 6.844, 21.854], [9.923, 10.518, 15.441], [0.614, 8.847, 14.714], [1.408, 2.85, 15.006], [0.252, 1.691, 13.783], [7.846, 5.685, 15.138], [2.816, 9.628, 13.055], [5.675, 10.289, 15.299], [10.086, 7.115, 13.618], [3.333, 2.314, 15.602], [1.022, 8.002, 12.05], [7.185, 4.166, 15.683], [4.436, 6.611, 13.203], [1.574, 10.551, 18.71], [9.246, 3.476, 19.635], [5.944, 7.952, 13.325], [0.106, 5.269, 16.976], [0.675, 0.071, 11.76], [4.078, 10.322, 18.195], [9.857, 6.88, 18.106], [5.812, 2.308, 17.097], [2.351, 9.003, 14.643]]}, "run_times": ["melt and quench of 2 cells with the learned potential PET-MAD, 64 runs (165 atoms): 2,403 to 6,592 s each on 4 vCPUs (AMD EPYC, Intel Xeon).", "r²SCAN relaxation, 128 runs (165 atoms): 144 to 1,420 s each on 16 vCPUs (AMD EPYC, Intel Xeon).", "HSE06 single point, 4 runs (165 atoms): 436 to 690 s each on 16 vCPUs (AMD EPYC, Intel Xeon)."]}